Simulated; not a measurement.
{"formula": "FeNi5Zn4", "space_group": "P4/mmm", "property": "Bader charges", "method": {"name": "r²SCAN, with Bader's analysis of the density", "program": "our DFT code", "known_error": "In our tests on over 100 crystals, our DFT code's and VASP's mean charges of an element differed by 0.01 e in the median, and by about 0.3 e at most, in perchlorates, where our DFT code's match a calculation with all the electrons."}, "notes": ["Sites are numbered by element in the order of the structure's list, and are given only where an element's atoms differ by 0.05 e or more.", "A Bader charge is not an oxidation state: in a salt it's usually smaller, and in an alloy it also counts how the atoms share the space.", "Our own script averages the atoms' charges, and gives any maximum of the density on a bond between two like atoms of a non-metal or metalloid to those atoms.", "Electrons between the atoms, as in an electride, count as an atom's unless the density has a maximum there.", "The remaining notes are on the crystal's structure and ground state.", "r²SCAN puts the magnetic metals Cr, Fe and Co too low in energy beside many of their compounds, so one that has been made can seem unstable, most of all where that element is among its competing phases.", "r²SCAN can give a metal moments that are too large, or that the real one lacks, and can choose the wrong order."], "caution": "The crystal's structure or ground state is in some doubt; see the notes after the results.", "structure": {"cell": {"a": 2.68, "c": 16.084}, "sites": [["Fe", "1a", 0, 0, 0], ["Ni", "1d", 0.5, 0.5, 0.5], ["Ni", "2h", 0.5, 0.5, 0.0971], ["Ni", "2h", 0.5, 0.5, 0.3001], ["Zn", "2g", 0, 0, 0.2003], ["Zn", "2g", 0, 0, 0.4002]], "relaxed_in": "r²SCAN", "starting_structure": "a calculated one from the Alexandria database"}, "values": {"mean_charges_e": {"Fe": 0.43, "Ni": -0.26, "Zn": 0.22}, "charges_of_unlike_sites_e": {"Ni1": -0.23, "Ni2": -0.31, "Ni3": -0.23}, "mean_basin_volumes_Å3": {"Fe": 10.6, "Ni": 12.0, "Zn": 11.2}}, "ground_state": {"method": "r²SCAN", "program": "our DFT code", "energy_above_hull_meV_per_atom": 14, "magnetic_order": "ferromagnetic", "kind_of_order_is_decided_in_this_method": false}, "notes_on_the_results": {"notes": ["The remaining notes are on the crystal's structure and ground state.", "The magnetic order is undecided, since the lowest states are too close to rank with confidence."]}, "run_times": {"this_property": ["Our DFT code, r²SCAN single point with Bader charges (10 atoms, 784 k-points, spin-polarised): 2.5 min on 4 vCPUs (AMD EPYC)."]}}